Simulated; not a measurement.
{"formula": "TlY2PuO8", "space_group": "Cmmm", "property": "electric field gradients and quadrupole couplings", "method": {"name": "r²SCAN", "program": "dft", "known_error": "In our tests on 74 crystals, none a known magnet or with a U, 83 quadrupole couplings lay typically 10% from the measured ones, but small ones can be far off, and in four salts with nearly degenerate d orbitals Fe's Mössbauer splittings were mostly 1.6 to 3 times too large."}, "notes": ["The gradients are for atoms at rest. Vzz is the tensor's principal value of largest size. A coupling is the size of eQVzz/h, for the isotope's tabulated quadrupole moment Q (Stone, IAEA, INDC(NDS)-0833, 2021). A site's number counts its element's sites in the structure's order.", "Spin–orbit coupling is left out, which can move the gradients at and beside Tl and Pu. In our tests it moved some heavy elements' by next to nothing, and Bi's in Bi₂Se₃ by over half.", "We haven't compared a gradient at Tl with measurement, so the known error doesn't cover it.", "The gradients are those of the magnetic state, whose order, uneven filling of the orbitals or slight distortion can give a site a gradient or an asymmetry that the structure's symmetry forbids. Where it makes a site's atoms differ, the largest is given. An NQR line leaves out the hyperfine field of that order, which would split it.", "The remaining notes are on the crystal's structure and ground state.", "A partly filled 5f shell has several states in r²SCAN, and a calculation can end in one that is up to 0.1 eV per atom above the lowest, with another gap and another ranking of the magnetic orders.", "r²SCAN puts the filled 5f levels of plutonium too high and the empty ones too low, so the real gap may be much wider than r²SCAN's, as it was by 1.5 to 2 eV in our tests of three dioxides.", "With spin–orbit coupling a gap in r²SCAN is usually too narrow, so it needn't be nearer the real one than the gap without.", "r²SCAN can choose the wrong magnetic order, or give one to a crystal that really has none."], "caution": "The crystal's structure or ground state is in some doubt; see the notes after the results.", "structure": {"cell": {"a": 6.811, "b": 7.201, "c": 7.143}, "sites": [["Tl", "2a", 0, 0, 0], ["Y", "4l", 0, 0.5, 0.2491], ["Pu", "2d", 0, 0, 0.5], ["O", "4g", 0.2983, 0, 0], ["O", "4h", 0.2933, 0, 0.5], ["O", "8n", 0, 0.1878, 0.293]], "relaxed_in": "r²SCAN", "starting_structure": "a calculated one from the Alexandria database"}, "values": {"sites": {"Tl": {"Vzz_1e21_V_per_m2": -56.0, "asymmetry": 0.41}, "Y": {"Vzz_1e21_V_per_m2": -7.01, "asymmetry": 0.56}, "Pu": {"Vzz_1e21_V_per_m2": null}, "O1": {"Vzz_1e21_V_per_m2": 12.6, "asymmetry": 0.06, "Vzz_axis": "along a (towards a neighbouring Tl)", "isotope": "17O", "quadrupole_coupling_size_MHz": 7.77, "highest_NQR_line_MHz": 2.33}, "O2": {"Vzz_1e21_V_per_m2": 4.99, "asymmetry": 0.2, "Vzz_axis": "along a (towards a neighbouring Pu)", "isotope": "17O", "quadrupole_coupling_size_MHz": 3.09, "highest_NQR_line_MHz": 0.919}, "O3": {"Vzz_1e21_V_per_m2": 4.67, "asymmetry": 0.5, "Vzz_axis": "towards a neighbouring Pu", "isotope": "17O", "quadrupole_coupling_size_MHz": 2.89, "highest_NQR_line_MHz": 0.83}}}, "ground_state": {"method": "r²SCAN", "program": "dft", "energy_above_hull_meV_per_atom": 91, "magnetic_order": "antiferromagnetic"}, "notes_on_the_results": {"notes": ["In 10²¹ V/m², Vzz comes out as +18.8 (asymmetry 0.11) at Pu. That isn't given as a value, since the f shell may be partly filled, and this calculation can't be relied on for which of its orbitals are filled.", "By Löwdin's projections, O1's p orbital along the axis of Vzz holds 1.46 electrons, and the two across it 1.76 each on average; O2's p orbital along the axis of Vzz holds 1.49 electrons, and the two across it 1.64 each on average; O3's p orbital along the axis of Vzz holds 1.49 electrons, and the two across it 1.63 each on average. These counts move charge from anions to cations, so they compare only between sites with like neighbours, and to about 0.03 electron. In our tests such counts followed large changes of a gradient, but not always those of about 10%.", "The remaining notes are on the crystal's structure and ground state.", "The ground state's moments on plutonium are the spins alone, without the orbital moments that spin–orbit coupling brings. The real moments on plutonium, and their order, may be quite different, or they may vanish."]}, "run_times": {"this_property": ["r²SCAN single point with electric field gradients (24 atoms, 128 k-points, spin-polarised): 16 s on 16 vCPUs (AMD EPYC).", "r²SCAN single point (24 atoms, 128 k-points, spin-polarised): 48 s on 16 vCPUs (Intel Xeon).", "Together these used 17 vCPU-minutes."]}}